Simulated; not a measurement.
{"formula": "W2MoSe6", "space_group": "P-6m2", "property": "point defect", "of": {"defect": "interstitial H"}, "method": {"name": "r²SCAN+rVV10 supercell at one k-point, searched from several starting structures in PBEsol, corrected for its size, and set against HSE06's band edges", "program": "VASP 6.6.1, with our DFT code for the band edges and the permittivity, and pydefect 0.10.1 for the correction"}, "notes": ["Charges from +1 to −1 were calculated, in a supercell of 81 atoms whose images lie 9.9 Å apart. There, at one mean-value k-point, away from Γ, VASP relaxed 13 defect structures with PBEsol, and then, with r²SCAN+rVV10, the best at each charge that the defect held. A relaxation stops, often at its first step in the second functional, once it is predicted to gain under 4 meV more in the first or 8 meV in the second, and that gain is counted. One that runs out of steps may have up to 50 meV left. The size correction (after Kumagai and Oba) uses a static permittivity of 5.6 to 14.7 by axis.", "H₂ is taken as no richer than at 1000 K and 1 bar, and all else is at 0 K.", "The remaining notes are on the crystal's structure and ground state.", "The gap in r²SCAN+rVV10 is typically 20 to 30% too narrow, by our tests."], "caution": "Some of these results are doubtful; see the notes after them.", "values": {"host_band_gap_eV": 1.53, "stable_charges": [1, 0, -1], "transition_levels": [{"charges": "+1/0", "above_valence_band_eV": 1.16, "below_conduction_band_eV": 0.37}, {"charges": "0/-1", "above_valence_band_eV": 1.48, "below_conduction_band_eV": 0.05}], "formation_energy_with_fermi_level_at_valence_band_top_eV": {"+1": 0.89, "0": 2.06, "-1": 3.54}, "formation_energy_with_fermi_level_in_mid_gap_eV": 1.66, "growth_for_these_energies": {"favours_the_defect": "most", "chemical_potentials_from_elements_at_0_K_eV": {"H": -0.71}, "in_equilibrium_with": ["H₂ gas at 1000 K and 1 bar"]}, "unpaired_electrons": {"+1": 0, "0": 1, "-1": 0}, "capture_of_a_carrier": {"charge_before": 0, "captures": "hole", "zero_phonon_line_eV": 1.16, "relaxation_energy_eV": 0.18, "mean_phonon_energy_meV": 28, "huang_rhys_factor": 6.2, "classical_barrier_to_nonradiative_capture_eV": 1.39, "emission_peak_if_radiative_eV": 0.99, "emission_width_at_300_K_eV": 0.23}}, "structure": {"cell": {"a": 3.301, "c": 20.302}, "sites": [["W", "2g", 0, 0, 0.3232], ["Mo", "1c", "1/3", "2/3", 0], ["Se", "2g", 0, 0, 0.0817], ["Se", "2h", "1/3", "2/3", 0.2412], ["Se", "2h", "1/3", "2/3", 0.4052]], "relaxed_in": "r²SCAN+rVV10", "starting_structure": "a calculated one from the Alexandria database"}, "ground_state": {"method": "r²SCAN+rVV10", "program": "our DFT code", "energy_above_hull_meV_per_atom": 11, "magnetic_order": "none"}, "notes_on_the_results": {"notes": ["Aligned by the mean electrostatic potential, HSE06's valence-band top lies 0.20 eV below r²SCAN+rVV10's, and its conduction-band bottom 0.21 eV above r²SCAN+rVV10's, whose gap is 1.13 eV with the supercell's settings. These values leave out spin–orbit coupling, which narrows the ground state's gap by 0.08 eV. Unless it is said below, a deep level stays put while those edges move, so its depth changes by that edge's shift.", "At a charge of +1, it has 3 W at 1.92 Å. At a charge of 0, with one unpaired electron and 56% of the atoms' spin on one W, it has 3 W at 1.88 to 2.11 Å. At a charge of −1, it has 2 W at 1.83 Å.", "At a charge of 0 the defect can capture a hole from the valence-band top, which frees 1.16 eV. The atoms then move, by 2.6 amu^½ Å in mass-weighted distance, and give 0.18 eV to phonons, so the emission peaks at 0.99 eV. By the forces that set off that motion, the phonons' mean energy is 28 meV, and so the Huang–Rhys factor is 6.2. That makes the band 0.17 eV wide at half its height in the cold, and 0.23 eV at 300 K. The two states' parabolas cross 1.4 eV up, which is the classical barrier to capture without light. Any error in HSE06's gap passes into these energies. Stiff modes rule the phonons' mean energy, so the Huang–Rhys factor is a lower bound. In our tests in GaN, this method's emission peaks were 0.15 to 0.9 eV too low.", "In r²SCAN+rVV10 the lowest state at a charge of −1 came from the proton's own structure, and lies 0.24 eV below the best from the other starting structures. From +1 to that state the H stays bonded to W, and one W–W bond lengthens from 3.32 to 3.59 Å.", "The level (0/−1) lies inside r²SCAN's own conduction band, and would leave the gap if it moved with that edge to HSE06's. The level (0/−1) lies so near the conduction-band bottom that the charge −1 may not be stable. Only its likeliest places were calculated, so a lower one may have been missed. Only the nearest neighbours are listed, so longer bonds may be left out.", "The remaining notes are on the crystal's structure and ground state.", "The crystal lies 11 meV per atom above another structure of this formula, one from our own calculations in space group Cmcm."], "on_the_method": {"known_error": "This sort of defect wasn't checked systematically, but donors' levels deeper than 0.1 eV were 0.4 eV from measured ones on average, and anion vacancies' 0.6 eV; formation energies were 0.5 eV off for Schottky and Frenkel pairs, nearly all in halides, and a like calculation of neutral oxygen vacancies was 0.8 eV off."}}, "run_times": {"this_property": ["Our DFT code, r²SCAN single point, 2 runs (9 atoms): 13 s (98 k-points) and 17 s (242 k-points) on 4 vCPUs (AMD EPYC).", "Our DFT code, r²SCAN single point with band energies, 2 runs (9 atoms, 98 k-points): 18 s (bands at 23 k-points) and 23 s (bands at 47 k-points) on 4 vCPUs (AMD EPYC).", "Our DFT code, HSE06 single point with band energies (9 atoms, 128 k-points, bands at 3 k-points): 95 s on 16 vCPUs (Intel Xeon).", "Our DFT code, r²SCAN single point with band energies (9 atoms, 162 k-points, bands at 4 k-points): 18 s on 4 vCPUs (Intel Xeon).", "Our DFT code, r²SCAN DFPT Γ-point phonons, permittivity and Born charges with their ground state (9 atoms, 200 k-points, further k-points of its own for the field's response): 99 s on 16 vCPUs (Intel Xeon).", "pydefect, finite-size charge corrections, 20 runs: 2 to 10 s each on 4 vCPUs (Intel Xeon), summing to 67 s.", "Its runs, timed or not, include those on the perfect crystal, and any on an element, but not those behind its hull of competing phases."]}}